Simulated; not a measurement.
{"formula": "CeGeI6", "space_group": "C2/m", "property": "Bader charges", "method": {"name": "r²SCAN+rVV10, with Bader's analysis of the density", "program": "our DFT code", "known_error": "In our tests on over 100 crystals, our DFT code's and VASP's mean charges of an element differed by 0.01 e in the median, and by about 0.3 e at most, in perchlorates, where our DFT code's match a calculation with all the electrons."}, "notes": ["A Bader charge is not an oxidation state: in a salt it's usually smaller, and in an alloy it also counts how the atoms share the space.", "Our own script averages the atoms' charges, and gives any maximum of the density on a bond between two like atoms of a non-metal or metalloid to those atoms.", "The values leave out spin–orbit coupling.", "The remaining notes are on the crystal's structure and ground state.", "r²SCAN leaves the 4f electron of trivalent Ce at the Fermi level, which can make an insulator a metal. A partly filled 4f shell has several states in r²SCAN, and a calculation can end in one that is up to 0.1 eV per atom above the lowest."], "caution": "The crystal's structure or ground state is in some doubt; see the notes after the results.", "structure": {"cell": {"a": 7.377, "b": 12.601, "c": 7.376, "beta": 108.15}, "sites": [["Ce", "2a", 0, 0, 0], ["Ge", "2d", 0, 0.5, 0.5], ["I", "4i", 0.2509, 0, 0.7494], ["I", "8j", 0.2451, 0.3353, 0.7453]], "relaxed_in": "r²SCAN+rVV10", "starting_structure": "a calculated one from the Alexandria database"}, "values": {"mean_charges_e": {"Ce": 1.83, "Ge": 0.79, "I": -0.44}, "mean_basin_volumes_Å3": {"Ce": 20.5, "Ge": 18.9, "I": 47.5}}, "ground_state": {"method": "r²SCAN+rVV10", "program": "our DFT code", "energy_above_hull_meV_per_atom": 106, "magnetic_order": "none"}, "notes_on_the_results": {"notes": ["The remaining notes are on the crystal's structure and ground state.", "At its size, the gap in r²SCAN+rVV10 is typically 20 to 40% too narrow, by our tests, and can be under half the real one.", "Its Ce comes out tetravalent, with no moment, which is doubtful in a compound without N, O, F or Cl: in our tests Ce was trivalent in all 30 such compounds that had a gap and a measured structure, though most of their formulas ask for that. So the real crystal, if it exists, may have moments on Ce, and then a narrower gap or none, whatever the method's usual error."]}, "run_times": {"this_property": ["Our DFT code, r²SCAN+rVV10 single point with Bader charges (8 atoms, 5×5×5 k-mesh): 2.8 min on 4 vCPUs (Intel Xeon)."]}}